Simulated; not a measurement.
{"formula": "Ba2ScGeO6", "space_group": "Fm-3m", "property": "optical response and colour of a metal", "method": {"name": "r²SCAN", "program": "dft", "known_error": "In our tests on 21 metals, its reflectance near 633 nm missed the measured one by 4 percentage points in the median, but by 19 to 28 in copper, TiN and AuAl₂, and in an earlier test by 38 in VN."}, "notes": ["The spectrum is that of independent particles, without local fields or spin–orbit coupling. The free electrons' damping isn't calculated, but taken as 0.1 eV. The transitions between bands are smeared by 0.1 eV, and their lifetimes, which would smooth peaks and dips, are left out.", "A reflectance is a flat surface's at normal incidence, and the colour is that of its mirror reflection in daylight. They and ε are means over polarisations. The film is free-standing and has that mean ε, and the sunlight is AM1.5G. The sphere is far smaller than the wavelength, and a value for a range is a mean over photon energy.", "These are the figures of the magnetic order that is given, and can change much with that order. The plasma energy and colour can be far off if the moments are false.", "The lowest plasmon is taken as the first energy at which ε₁ rises through zero with an ε₂ under 2, or under 5 if that zero is sharp. The strongest peak of energy loss can lie far higher.", "The remaining notes are on the crystal's structure and ground state.", "r²SCAN can give a metal moments that are too large, or that the real one lacks, and can choose the wrong order."], "caution": "The crystal's structure or ground state is in some doubt; see the notes after the results.", "structure": {"cell": {"a": 8.074}, "sites": [["Ba", "8c", 0.25, 0.25, 0.25], ["Sc", "4a", 0, 0, 0], ["Ge", "4b", 0.5, 0.5, 0.5], ["O", "24e", 0.2624, 0, 0]], "relaxed_in": "r²SCAN", "starting_structure": "a calculated one from the Alexandria database"}, "values": {"unscreened_plasma_energy_of_free_electrons_eV": 1.83, "lowest_plasmon_eV": 1.15, "interband_onset_eV": null, "width_of_clear_window_above_plasmon_eV": 0.49, "reflectance_percent": {"450 nm": 9, "550 nm": 6, "633 nm": 5, "650 nm": 5}, "permittivity_at_633_nm": {"ε1": 2.2, "ε2": 0.78}, "interband_ε2": {"0.5 eV": 4.6, "0.75 eV": 2.4, "1 eV": 0.47, "1.25 eV": 0.23, "1.5 eV": 0.44, "2 eV": 0.63, "3 eV": 0.01, "5 eV": 0.0}, "colour_CIELAB": {"L*": 29, "a*": -1, "b*": -11, "C*": 11}, "sunlight_absorbed_by_an_opaque_piece_percent": 81, "daylight_through_a_10_nm_film_percent": 96, "absorption_of_a_small_sphere_in_water_um2_per_um3": {"400 to 700 nm": 1.7, "700 to 1350 nm": 8.3}, "mean_interband_ε2_from_800_to_2500_nm": 1.3}, "ground_state": {"method": "r²SCAN", "program": "dft", "energy_above_hull_meV_per_atom": 87, "magnetic_order": "ferromagnetic"}, "notes_on_the_results": {"notes": ["With the transitions between bands, the lowest plasmon lies at 1.15 eV, where the mean ε₁ rises through zero and ε₂, with the free electrons' part, is 0.48.", "Up to 8 eV, the mean ε₂ of the transitions between bands has local peaks of 1.2 at 1.8 eV, 0.48 at 4.0 eV and 4.8 at 6.4 eV. It is already over 1 at 0.3 eV, the lowest energy that is looked at, so no onset is given. But it falls under 1 higher up. Counting only energies below 5 eV, it stays there longest from 1.85 eV, and that stretch ends at 5.41 eV. It stays under 1 from the plasmon up to 1.64 eV, which is a clear window of 0.49 eV.", "Between 0.5 and 5 eV, a small sphere of it in water absorbs with its most prominent peak at 0.90 eV, where its cross-section for each volume is 65 μm² per μm³ and ε is −3.2 + 1.4i. The sphere's plasmon needs ε₁ near −3.5 and a small ε₂.", "The remaining notes are on the crystal's structure and ground state.", "The crystal's carriers and moments are those of holes in its anions' p bands. A functional without exact exchange spreads such holes too far, and so can a hybrid on the same symmetric structure. A real crystal would probably trap them, on single anions or in bonds between two, and not be a magnetic metal."]}, "run_times": {"this_property": ["r²SCAN single point with independent-particle optics (10 atoms, 9×9×9 k-mesh, 98 bands, k·p interpolation between the k-points, spin-polarised): 97 s on 4 vCPUs (Intel Xeon)."]}}